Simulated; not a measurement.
{"formula": "CaCo2O4", "space_group": "Pnma", "property": "point defect", "of": {"defect": "Y on Ca's site"}, "method": {"name": "HSE06 supercell at one k-point, with the atoms held where r²SCAN left them after a search in PBEsol, and corrected for its size", "program": "VASP 6.6.1, with our DFT code for the band gap and the permittivities, and pydefect 0.10.1 for the correction"}, "notes": ["Charges from +1 to −1 were calculated, in a supercell of 112 atoms whose images lie 10.5 Å apart. There, at one mean-value k-point, away from Γ, VASP relaxed ten defect structures with PBEsol, and then, with r²SCAN, the best at each charge that the defect held. A relaxation stops, often at its first step in the second functional, once it is predicted to gain under 4 meV more in the first or 8 meV in the second, and that gain is counted. One that runs out of steps may have up to 50 meV left. The size correction (after Kumagai and Oba) uses a static permittivity of 11.4 to 11.6 by axis.", "Only the nearest neighbours are listed, so longer bonds may be left out. The host's Co may turn high-spin beside a defect, which wasn't sought, so lower states may have been missed.", "HSE06 may make the gap of a non-magnetic compound of Co far too wide, as it does pyrite's by over 1 eV, so levels may lie nearer one edge or both than is given.", "The remaining notes are on the crystal's structure and ground state.", "A real form can lie above another if it is made at high pressure or temperature. DFT can also misrank two forms, as r²SCAN puts rutile above anatase, and hcp Co above bcc.", "The gap in r²SCAN is typically 20 to 30% too narrow, by our tests."], "caution": "Some of these results are doubtful; see the notes after them.", "values": {"host_band_gap_eV": 3.56, "stable_charges": [1, 0], "further_charges_may_be_stable": true, "transition_levels": [{"charges": "+1/0", "above_valence_band_eV": 2.55, "below_conduction_band_eV": 1.0}]}, "structure": {"cell": {"a": 8.763, "b": 2.899, "c": 10.244}, "sites": [["Ca", "4c", 0.2385, 0.25, 0.1638], ["Co", "4c", 0.056, 0.25, 0.3883], ["Co", "4c", 0.0844, 0.25, 0.9024], ["O", "4c", 0.0804, 0.25, 0.5719], ["O", "4c", 0.3026, 0.25, 0.8453], ["O", "4c", 0.3862, 0.25, 0.5235], ["O", "4c", 0.4681, 0.25, 0.288]], "relaxed_in": "r²SCAN", "starting_structure": "a calculated one from the Materials Project"}, "ground_state": {"method": "r²SCAN", "program": "our DFT code", "energy_above_hull_meV_per_atom": 34, "magnetic_order": "none"}, "notes_on_the_results": {"notes": ["VASP then ran HSE06 on two of the defect's structures and on the perfect cell, with the atoms held. Those are the states that were stable in r²SCAN or might become so, and the hybrid hasn't tested any other charge. The valence-band top is the perfect cell's highest level, moved by r²SCAN's step from its k-point to the true top, and the gap of 3.6 eV is HSE06's by our DFT code.", "As the Fermi level rises through the gap, the defect's charge goes from +1 to 0. (+1/0) lies 2.55 eV above the valence-band top and 1.00 eV below the conduction-band bottom. No negative state was found to be stable in the gap (but no starting structure put a second electron into the first one's distortion).", "Counting from the valence-band top, the study from r²SCAN's energies, in the same gap, has (+1/0) at 3.20 eV. That study's energy at a charge of 0 isn't plain r²SCAN's, whose self-interaction tends to spread a carrier. The trapped electron's energy is taken from its orbital, as calculated in the same structure without that carrier. Not all of that study's levels are settled.", "At a charge of +1, it has 8 O at 2.28 to 2.38 Å and 1 Co at 2.83 Å, where Ca had 8 O at 2.32 to 2.42 Å and 1 Co at 2.80 Å. At a charge of 0, with one unpaired electron and 79% of the atoms' spin on one Co, it has 8 O at 2.29 to 2.37 Å and 1 Co at 2.78 Å, where Ca had 8 O at 2.32 to 2.42 Å and 1 Co at 2.80 Å.", "At a charge of 0, HSE06 leaves a force of 1.1 eV/Å, net of any in the perfect cell, on an atom, so that state might gain up to some tenths of an eV by relaxing. With self-interaction taken out, the study in r²SCAN traps an electron 0.35 eV from the conduction-band bottom, at a charge of 0. Methods can differ by half an eV or more on such a carrier, even on one structure.", "At a charge of −1 the extra electrons spread widely from each of the search's usual starting structures that settled in PBEsol, whose conduction band lies too low. So four distorted starting structures were relaxed again at a k-point where that band lies 0.07 eV higher. None gave a settled structure with those electrons localised in the gap. A DX centre isn't ruled out.", "The remaining notes are on the crystal's structure and ground state.", "The crystal lies 34 meV per atom above another structure of this formula, one from the Materials Project in space group Pmmn."], "on_the_method": {"known_error": "Twenty donors' levels were 0.13 eV from measured ones on average, but the eight deeper than 0.1 eV were 0.3 off and the worst 1.2."}}, "run_times": {"this_property": ["Our DFT code, r²SCAN single point (28 atoms, 40 k-points): 13 s on 4 vCPUs (AMD EPYC).", "Our DFT code, HSE06 single point with band energies (28 atoms, 81 k-points, bands at 4 k-points): 5.1 min on 16 vCPUs (AMD EPYC).", "Our DFT code, r²SCAN single point with band energies (28 atoms, 108 k-points, bands at 4 k-points): 30 s on 4 vCPUs (AMD EPYC).", "Our DFT code, r²SCAN DFPT Γ-point phonons, permittivity and Born charges with their ground state (28 atoms, 108 k-points, further k-points of its own for the field's response): 1.9 min on 16 vCPUs (AMD EPYC).", "pydefect, finite-size charge corrections, 15 runs: 3 to 4 s each on 4 vCPUs (AMD EPYC), summing to 46 s.", "Its runs, timed or not, include those on the perfect crystal, and the semilocal search for the defect's structures."]}}